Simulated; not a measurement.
{"title": "First ligand exchange, on hydroxylated β-Ga₂O₃(010), with 5.8 terminal OH and 5.8 bridging OH per nm²: Sn(OMe)₄ monomer binds at O–H and loses OMe as MeOH", "sort": "first ligand exchange", "process": "Steps of this sort occur in a precursor's half-cycle of atomic layer deposition. These molecules and this surface are one of many combinations that were calculated for comparison, and need not be a working process.", "equation": "O–H* + Sn(OMe)₄ → O–Sn(OMe)₃* + MeOH", "notation": "A star marks what is bound to the surface. OMe is methoxo. Sn(OMe)₄ arrives as a monomer. Such compounds can form dimers or chains, and the energies leave out what it takes to part those.", "surface": "hydroxylated β-Ga₂O₃(010), with 5.8 terminal OH and 5.8 bridging OH per nm²", "molecules": ["Sn(OMe)₄, tetramethoxotin", "MeOH, methanol"], "series": [{"series": "on several surfaces: Sn(OMe)₄ monomer binds at X–H and loses OMe as MeOH", "what_changes": "the surface", "here": "hydroxylated β-Ga₂O₃(010), with 5.8 terminal OH and 5.8 bridging OH per nm²"}, {"series": "on hydroxylated β-Ga₂O₃(010), with 5.8 terminal OH and 5.8 bridging OH per nm²: SnL₄ binds at O–H and loses L as HL", "what_changes": "the ligand L", "here": "OMe (monomer)"}], "method": {"slab": "The slab was cut from the bulk crystal, with 6 planes, of which the lowest 2 are held. Water was split on it, at places that were sought with the learned potential PET-MAD and ranked in r²SCAN+rVV10. Its back has the same ending, which is held too. The cell has r²SCAN+rVV10's own lattice constants. For this record DFT relaxed all but the 64 held atoms of the slab's 168 (Ga₄₈H₃₂O₈₈), in a periodic cell of 11.59 by 12.21 Å at 104° (1.37 nm²) that is 30 Å high.", "dft": "Plane-wave PAW DFT in our DFT code, with a cutoff of 540 eV (around which the plane waves fade out), the Γ point alone, Gaussian smearing of 0.01 eV and a dipole correction. Each gas is one molecule in a box, at the same cutoff. Structures were converged on r²SCAN+rVV10's own forces, to 0.03 eV/Å unless a doubt says otherwise, by our optimiser, in which a learned potential only chooses the next point. Each energy is then a single point with a search for lower electronic states, magnetic ones included. The values in HSE06-D3(BJ), rev-vdW-DF2, RPBE and ωB97M-V are such single points on r²SCAN+rVV10's structures, and not those methods' own minima or saddles. RPBE has no dispersion term, so can put a state that dispersion binds, as it does a large adsorbed molecule, far too high.", "search": "Paths were searched with the potential PET-MAD (PET-MAD-S 1.6, learned from r²SCAN without spin), with D3(BJ) added. From 32 choices of reacting atoms it relaxed 224 poses with the bonds half made, tried to climb from 33 of them to saddles, and drove the bonds from 20 other starts, and found 37 paths, repeats included. The choices were of these sorts: at an OH bonded to one Ga, with that group's own hydrogen; at an OH bonded to one Ga, with the proton of a neighbour, an OH bonded to one Ga; at an OH bonded to one Ga, with the proton of a neighbour, an OH bonded to two Ga; at an OH bonded to two Ga, with that group's own hydrogen, from a start that also touches an OH bonded to one Ga; at an OH bonded to one Ga, with that group's own hydrogen, from a start that also touches an OH bonded to two Ga. A second learned potential made 192 further searches for saddles and relaxed 200 poses of the adsorbed gas. The path that is given began as the second potential's proposal. 8 of the lowest paths were then tried in DFT. The record gives one that runs downhill from the gas if there is one, and otherwise the lowest, preferring those without side reactions. Each saddle has a negative curvature in DFT, and was followed down on both sides. A lower path, or another reaction altogether, may exist. Any barrier between the gas and the path's start wasn't searched for in DFT.", "zero_point_terms": "They are harmonic, from the vibrations of 22 atoms at and around the reacting bonds, with all the others held. Each is for r²SCAN+rVV10's own states, and needn't suit a method whose value is between others. None is given for a value whose free molecule isn't wholly among those atoms.", "warnings": "The optimiser's points go through the program's interface for dynamics, which can warn of a trajectory's energy whenever the search jumps to an unrelated structure. A real change of electronic state at a given structure shows against its single point, and is then listed as a doubt."}, "known_errors": ["This sort of step missed our check against measurements. Against 4 measured apparent activation energies, of silanes with silica's OH and of water with Al–CH₃, with zero-point terms added, r²SCAN+rVV10 was off by 0.27 eV on average (31% of their mean size), and too low in 2. On the same structures the error was 0.26 eV (30%) in HSE06-D3(BJ), 0.28 eV (33%) in rev-vdW-DF2, 0.48 eV (56%) in RPBE. Of 5 differences over 0.3 eV between those cases, r²SCAN+rVV10 had the right sign in 3, and was off by 0.45 eV (55%) on average. One reference was measured in supercritical CO₂, and one is our slope through two measured rates. No barrier of a metal precursor, or on a nitride, was checked. As a rough test of energies, one molecule's ligand exchanges in r²SCAN+rVV10 released this share of a whole cycle's measured heat, which includes the film's condensation: 72% for Al₂O₃.", "In 97 random steps of this kind, searched with one potential, a second search with twice the tries found a path more than 0.1 eV lower, or one with no barrier, in 16, where barriers averaged 0.9 eV. Three slower ones hadn't ended, and neither search can find a mechanism that wasn't among its routes.", "On our structures, mostly of non-metals, VASP's single points repeated 133 of r²SCAN+rVV10's barriers to 0.008 eV on average (1% of their mean size), and 159 reaction energies to 0.012 eV (1%). A finer k-mesh moved such values by under 0.01 eV on average (under 1%), and by 0.17 eV at most.", "Energies are electronic ones, extrapolated to no smearing, with no zero-point, thermal or entropy terms and no spin–orbit coupling. They hold for this slab and coverage, and the slab's size wasn't varied for this case."], "doubts": ["Some of these results are doubtful; see the notes after them."], "reacting_bonds": {"site_and_mechanism": "at an OH bonded to one Ga, with the proton of a neighbour, an OH bonded to two Ga", "bonds_to_form": ["H151–O176", "Sn169–O157"], "bonds_to_break": ["O139–H151"], "bonds_free_to_break_or_stay": ["Sn169–O176"]}, "outcome": "One saddle was found on the path. The path's largest rise is from the adsorbed complex to the products apart.", "values": [{"quantity": "barrier", "definition": "The energy of the saddle less that of the adsorbed complex. The path itself starts 1.51 eV above the latter, and no barrier between those two was calculated.", "eV": {"r²SCAN+rVV10": 1.59, "HSE06-D3(BJ)": 1.47, "rev-vdW-DF2": 1.3, "RPBE": 0.39, "ωB97M-V": 1.64}, "agreement": "The slab's 4 methods with dispersion span 0.34 eV, or 21% of r²SCAN+rVV10's value.", "zero_point_term_to_add_eV": {"r²SCAN+rVV10": -0.11}}, {"quantity": "saddle's energy from the gas", "definition": "The energy of the saddle less that of the reactants apart. It's negative where the saddle lies below the gas's level.", "eV": {"r²SCAN+rVV10": -2.37, "HSE06-D3(BJ)": -2.15, "rev-vdW-DF2": -1.91, "RPBE": -0.07, "ωB97M-V": -2.18}, "agreement": "The slab's 4 methods with dispersion agree on the sign, and span 0.46 eV, or 19% of r²SCAN+rVV10's value. RPBE, without dispersion, has the same sign as r²SCAN+rVV10."}, {"quantity": "reverse barrier", "definition": "The energy of the saddle less that of the path's end.", "eV": {"r²SCAN+rVV10": 0.01, "HSE06-D3(BJ)": 0.02, "rev-vdW-DF2": 0.02, "RPBE": 0.05, "ωB97M-V": 0.05}, "agreement": "The slab's 4 methods with dispersion span 0.04 eV.", "zero_point_term_to_add_eV": {"r²SCAN+rVV10": -0.08}}, {"quantity": "largest rise", "definition": "Each method's own largest rise from one state to a later one, between the reactants and the products, among the states that it calculated. In r²SCAN+rVV10 it's from the adsorbed complex to the products apart.", "eV": {"r²SCAN+rVV10": 3.06, "HSE06-D3(BJ)": 2.77, "rev-vdW-DF2": 2.55, "RPBE": 0.79, "ωB97M-V": 3.03}, "agreement": "The slab's 4 methods with dispersion span 0.51 eV, or 17% of r²SCAN+rVV10's value.", "zero_point_term_to_add_eV": {"r²SCAN+rVV10": -0.08}}, {"quantity": "adsorption energy", "definition": "The energy of the adsorbed complex less that of the reactants apart. It's negative where the gas binds. The value includes a change of the surface's own, in which O136–H148 and O137–H149 parted. Only places near the reacting sites were searched.", "eV": {"r²SCAN+rVV10": -3.96, "HSE06-D3(BJ)": -3.62, "rev-vdW-DF2": -3.21, "RPBE": -0.47, "ωB97M-V": -3.83}, "agreement": "The slab's 4 methods with dispersion agree on the sign, and span 0.75 eV, or 19% of r²SCAN+rVV10's value. RPBE, without dispersion, has the same sign as r²SCAN+rVV10."}, {"quantity": "reaction energy", "definition": "The energy of the products apart less that of the reactants apart. It's negative where the step releases energy. The surface after was relaxed from this path's end, and may not be in its lowest form.", "eV": {"r²SCAN+rVV10": -0.9, "HSE06-D3(BJ)": -0.85, "rev-vdW-DF2": -0.65, "RPBE": 0.33, "ωB97M-V": -0.8}, "agreement": "The slab's 4 methods with dispersion agree on the sign, and span 0.25 eV, or 28% of r²SCAN+rVV10's value. RPBE, without dispersion, has the opposite sign to r²SCAN+rVV10."}, {"quantity": "reaction energy to the lowest product found", "definition": "The same equation's energy, to the lowest product of a separate search over sites and conformers, which a learned potential proposed and DFT relaxed. No path to that product was calculated. This case's series take this value. Its route or site, before it relaxed: at an OH bonded to one Ga, with the proton of a neighbour, an OH bonded to two Ga. In it O134 is bonded to Ga141, Ga124 and Sn169; O160 is bonded to H165, Ga144 and Sn169; Sn169 is bonded to O176, O186, O134, O181, O160 and O131.", "eV": {"r²SCAN+rVV10": -2.99, "HSE06-D3(BJ)": -2.79, "rev-vdW-DF2": -2.43, "RPBE": -0.66, "ωB97M-V": -2.96}, "agreement": "The slab's 4 methods with dispersion agree on the sign, and span 0.56 eV, or 19% of r²SCAN+rVV10's value. RPBE, without dispersion, has the same sign as r²SCAN+rVV10."}, {"quantity": "reaction energy before anything leaves", "definition": "The energy of the path's end less that of the reactants apart.", "eV": {"r²SCAN+rVV10": -2.38, "HSE06-D3(BJ)": -2.17, "rev-vdW-DF2": -1.92, "RPBE": -0.13, "ωB97M-V": -2.23}, "agreement": "The slab's 4 methods with dispersion agree on the sign, and span 0.46 eV, or 19% of r²SCAN+rVV10's value. RPBE, without dispersion, has the same sign as r²SCAN+rVV10."}, {"quantity": "desorption energy of what leaves", "definition": "The energy of the products apart less that of the path's end. It includes the surface's relaxation afterwards, and no barrier to it was searched for.", "eV": {"r²SCAN+rVV10": 1.48, "HSE06-D3(BJ)": 1.32, "rev-vdW-DF2": 1.27, "RPBE": 0.46, "ωB97M-V": 1.43}, "agreement": "The slab's 4 methods with dispersion agree on the sign, and span 0.21 eV, or 14% of r²SCAN+rVV10's value. RPBE, without dispersion, has the same sign as r²SCAN+rVV10.", "zero_point_term_to_add_eV": {"r²SCAN+rVV10": -0.05}}], "rate_constants": {"about": "log₁₀ of rates in s⁻¹ over one saddle at one site, by harmonic transition-state theory. Each takes its method's energies, and r²SCAN+rVV10's quantum vibrations of the atoms that the zero-point terms cover, with those under 50 cm⁻¹ raised to that. The spread is that of the methods with dispersion. It isn't the whole error, since tunnelling, other paths, anharmonic motion and the other atoms' entropy are left out. None is given where a barrier is too low for the theory, or from a molecule that the method binds by under 3kT. They haven't been checked against measurements, and aren't rates of growth or etching.", "tables": [{"of": "From the adsorbed complex over the saddle. The molecule can desorb instead, so this doesn't rank gases by how readily they react. The products lie above this saddle, so the whole step can be far slower.", "rates": [{"celsius": 100, "log10_per_second": {"r²SCAN+rVV10": -7.2, "HSE06-D3(BJ)": -5.6, "rev-vdW-DF2": -3.3, "RPBE": 9.0, "ωB97M-V": -7.9}, "spread_in_decades": 4.6}, {"celsius": 200, "log10_per_second": {"r²SCAN+rVV10": -3.0, "HSE06-D3(BJ)": -1.7, "rev-vdW-DF2": 0.1, "RPBE": 9.8, "ωB97M-V": -3.6}, "spread_in_decades": 3.7}, {"celsius": 300, "log10_per_second": {"r²SCAN+rVV10": -0.2, "HSE06-D3(BJ)": 0.8, "rev-vdW-DF2": 2.3, "RPBE": 10.3, "ωB97M-V": -0.7}, "spread_in_decades": 3.0}, {"celsius": 400, "log10_per_second": {"r²SCAN+rVV10": 1.7, "HSE06-D3(BJ)": 2.6, "rev-vdW-DF2": 3.8, "RPBE": 10.7, "ωB97M-V": 1.3}, "spread_in_decades": 2.5}]}]}, "states": {"about": "All of these are r²SCAN+rVV10's, unless a key names another method. An atom's number is its place in the cell, and a bonded neighbour is any atom within about 1.3 times the sum of the covalent radii, which at a saddle can be a mere contact. Energies count from the surface before the step, with any arriving gas far away. An imaginary wavenumber is from DFT's curvature along a direction that the optimiser's model gave, so its size is a lower limit. Stiff vibrations are the harmonic ones above 1300 cm⁻¹, of the atoms around the reacting bonds alone. A slab's gap and edges are those of the whole thin slab at its k-points, surface states and underside included, so they aren't the material's own. Where a molecule has no bound empty level, its LUMO is a state of its box. The dipole is the whole cell's, and is positive where its positive end is on top.", "in_order": [{"state": "the surface before the step", "is": "a minimum", "lengths_Å": {"O139–H151": 0.99}, "stiff_vibrations_per_cm": [2996, 3323, 3337, 3594], "bonded_neighbours_Å": {"O139": "H151 0.99, Ga144 1.89, Ga119 1.99", "H151": "O139 0.99", "O157": "H163 0.97, Ga141 1.81"}, "bader_charges_e": {"O139": -1.29, "H151": 0.63, "O157": -1.27}, "gap_eV": {"r²SCAN+rVV10": 3.46, "HSE06-D3(BJ)": 4.69}, "band_edges_from_the_vacuum_eV": {"r²SCAN+rVV10": {"highest_filled": -6.92, "lowest_empty": -3.46}, "HSE06-D3(BJ)": {"highest_filled": -7.78, "lowest_empty": -3.09}}, "dipole_e_Å": -0.04}, {"state": "the arriving gas", "is": "a molecule of SnC₄H₁₂O₄", "lengths_Å": {"Sn169–O176": 1.95}, "stiff_vibrations_per_cm": [1474, 1494, 1500, 2990, 3048, 3079], "bonded_neighbours_Å": {"Sn169": "O186 1.95, O171 1.95, O176 1.95, O181 1.95", "O176": "C175 1.43, Sn169 1.95"}, "bader_charges_e": {"Sn169": 2.44, "O176": -1.17}, "homo_lumo_gap_eV": {"r²SCAN+rVV10": 4.47, "HSE06-D3(BJ)": 5.69}}, {"state": "the adsorbed complex", "is": "a minimum off the path, the lowest that was found with the gas whole, which may lie at another site", "energy_eV": -3.96, "lengths_Å": {"Sn169–O176": 2.07, "Sn169–O136": 2.04, "Sn169–O137": 2.07}, "bonded_neighbours_Å": {"O136": "Ga110 1.84, Ga128 1.99, Sn169 2.04", "O137": "Ga116 1.85, Ga125 1.96, Sn169 2.07", "Sn169": "O181 2.03, O136 2.04, O171 2.05, O186 2.05, O137 2.07, O176 2.07", "O176": "C175 1.43, Sn169 2.07"}, "bader_charges_e": {"O136": -1.32, "O137": -1.33, "Sn169": 2.6, "O176": -1.21, "sum over the atoms from the gas": -0.04}, "gap_eV": {"r²SCAN+rVV10": 3.47, "HSE06-D3(BJ)": 4.69}, "dipole_e_Å": 0.51, "other_bonds_since_the_reactants": "Ga125–O186, Ga128–O181, O136–Sn169, O137–Sn169, H148–O154 and H149–O155 formed, and O136–H148 and O137–H149 parted"}, {"state": "the path's start", "is": "a minimum", "energy_eV": -2.45, "lengths_Å": {"H151–O176": 1.62, "Sn169–O157": 2.16, "O139–H151": 1.02, "Sn169–O176": 2.08}, "other_bonds_since_the_reactants": "O160–Sn169 formed"}, {"state": "the saddle", "is": "a saddle", "energy_eV": -2.37, "lengths_Å": {"H151–O176": 1.18, "Sn169–O157": 2.13, "O139–H151": 1.25, "Sn169–O176": 2.17}, "angles_deg": {"O139–H151–O176": 167, "Sn169–O176–H151": 108, "O176–Sn169–O157": 79}, "imaginary_wavenumber_per_cm": 301, "bonded_neighbours_Å": {"O139": "H151 1.25, Ga144 1.81, Ga119 1.90", "H151": "O176 1.18, O139 1.25", "O157": "H163 0.99, Ga141 1.82, Sn169 2.13", "Sn169": "O186 1.98, O181 1.98, O171 2.08, O160 2.12, O157 2.13, O176 2.17", "O176": "H151 1.18, C175 1.43, Sn169 2.17"}, "bader_charges_e": {"O139": -1.31, "H151": 0.63, "O157": -1.3, "Sn169": 2.59, "O176": -1.21}, "gap_eV": {"r²SCAN+rVV10": 2.52, "HSE06-D3(BJ)": 3.74}, "dipole_e_Å": -0.22, "other_bonds_since_the_reactants": "O160–Sn169 formed"}, {"state": "the path's end", "is": "a minimum", "energy_eV": -2.38, "lengths_Å": {"H151–O176": 1.06, "Sn169–O157": 2.12, "O139–H151": 1.45, "Sn169–O176": 2.21}, "bonded_neighbours_Å": {"O139": "Ga144 1.80, Ga119 1.88", "H151": "O176 1.06", "O157": "H163 1.00, Ga141 1.83, Sn169 2.12", "Sn169": "O186 1.98, O181 1.98, O171 2.06, O160 2.11, O157 2.12, O176 2.21", "O176": "H151 1.06, C175 1.44, Sn169 2.21"}, "bader_charges_e": {"O139": -1.31, "H151": 0.64, "O157": -1.3, "Sn169": 2.59, "O176": -1.21}, "gap_eV": {"r²SCAN+rVV10": 2.7, "HSE06-D3(BJ)": 3.93}, "dipole_e_Å": -0.09, "other_bonds_since_the_reactants": "O160–Sn169 formed"}, {"state": "the surface after the step", "is": "a minimum", "lengths_Å": {"Sn169–O157": 2.13}, "stiff_vibrations_per_cm": [2899, 3305, 3363], "bonded_neighbours_Å": {"O139": "Ga144 1.77, Ga119 1.85", "O157": "H163 0.99, Ga141 1.86, Sn169 2.13", "Sn169": "O186 1.95, O181 1.98, O171 2.02, O160 2.03, O157 2.13"}, "bader_charges_e": {"O139": -1.31, "O157": -1.3, "Sn169": 2.54}, "gap_eV": {"r²SCAN+rVV10": 3.07, "HSE06-D3(BJ)": 4.27}, "band_edges_from_the_vacuum_eV": {"r²SCAN+rVV10": {"highest_filled": -6.32, "lowest_empty": -3.25}, "HSE06-D3(BJ)": {"highest_filled": -7.14, "lowest_empty": -2.88}}, "dipole_e_Å": 0.16, "other_bonds_since_the_reactants": "O160–Sn169 formed"}, {"state": "the leaving gas", "is": "a molecule of CH₄O", "lengths_Å": {"H151–O176": 0.96}, "stiff_vibrations_per_cm": [1376, 1475, 1495, 1508, 2989, 3037, 3113, 3832], "bonded_neighbours_Å": {"H151": "O176 0.96", "O176": "H151 0.96, C175 1.42"}, "bader_charges_e": {"H151": 0.56, "O176": -1.11}, "homo_lumo_gap_eV": {"r²SCAN+rVV10": 6.43, "HSE06-D3(BJ)": 7.07}}]}, "structures": {"about": "Positions in Å of the reacting groups and the atoms that hold them, with the vacuum along +z. The slab is periodic in its plane, so two bonded atoms may be printed a cell apart. The minima and saddles are r²SCAN+rVV10's.", "the path's start": "Ga119 1.44 9.96 14.26; O139 2.80 9.84 15.65; Ga141 1.35 12.97 15.72; Ga144 4.41 10.73 15.68; H151 2.53 9.81 16.63; O157 1.39 12.06 17.30; O160 4.45 11.70 17.22; H163 0.46 11.84 17.57; Sn169 2.97 11.87 18.76; C170 4.15 14.67 18.77; O171 3.09 13.89 18.21; H172 4.05 14.76 19.85; H173 4.10 15.68 18.34; H174 5.13 14.23 18.55; C175 1.66 9.14 18.81; O176 2.74 9.87 18.24; H177 1.80 9.00 19.89; H178 1.62 8.14 18.35; H179 0.70 9.63 18.65; C180 4.57 11.81 21.27; O181 4.63 11.79 19.85; H182 4.07 12.70 21.66; H183 4.05 10.94 21.67; H184 5.60 11.80 21.64; C185 0.57 12.86 20.22; O186 1.65 11.95 20.23; H187 0.79 13.78 19.67; H188 0.33 13.13 21.25; H189 -0.33 12.41 19.78", "the saddle": "Ga119 1.49 9.95 14.31; O139 2.78 9.82 15.70; Ga141 1.34 12.98 15.71; Ga144 4.36 10.70 15.65; H151 2.56 9.81 16.94; O157 1.37 12.11 17.31; O160 4.41 11.68 17.21; H163 0.44 11.88 17.57; Sn169 2.95 11.89 18.74; C170 4.18 14.64 18.81; O171 3.11 13.91 18.27; H172 4.10 14.74 19.90; H173 4.17 15.65 18.38; H174 5.15 14.17 18.59; C175 1.54 9.10 18.67; O176 2.63 9.84 18.12; H177 1.68 8.98 19.74; H178 1.52 8.11 18.20; H179 0.58 9.60 18.49; C180 4.51 11.68 21.26; O181 4.57 11.65 19.85; H182 4.02 12.59 21.64; H183 3.97 10.82 21.67; H184 5.53 11.66 21.64; C185 0.52 12.72 20.24; O186 1.63 11.84 20.21; H187 0.70 13.66 19.70; H188 0.31 12.97 21.28; H189 -0.37 12.25 19.81", "the path's end": "Ga119 1.51 9.95 14.32; O139 2.77 9.80 15.70; Ga141 1.35 12.98 15.71; Ga144 4.33 10.68 15.65; H151 2.54 9.81 17.13; O157 1.39 12.13 17.32; O160 4.39 11.66 17.22; H163 0.45 11.90 17.57; Sn169 2.96 11.96 18.74; C170 4.20 14.71 18.79; O171 3.12 13.96 18.26; H172 4.13 14.80 19.88; H173 4.17 15.72 18.37; H174 5.17 14.24 18.55; C175 1.47 9.15 18.74; O176 2.60 9.85 18.19; H177 1.59 9.09 19.82; H178 1.44 8.14 18.31; H179 0.54 9.67 18.51; C180 4.51 11.76 21.27; O181 4.57 11.70 19.86; H182 4.04 12.68 21.64; H183 3.96 10.92 21.70; H184 5.54 11.73 21.65; C185 0.51 12.75 20.23; O186 1.65 11.90 20.22; H187 0.68 13.69 19.69; H188 0.28 12.99 21.27; H189 -0.36 12.25 19.79"}, "notes_on_the_results": {"doubts": ["The path's start lies 1.51 eV above the adsorbed complex. No path up to it was converged, so a higher saddle may lie there. Or a much easier way may start from that complex.", "By the adsorbed complex, O136–H148 and O137–H149 parted too. The equation doesn't show that, and the energies include it.", "This path's product lies 2.1 eV above the lowest that was found in r²SCAN+rVV10, so the rise to it is this path's alone, and the step's may be far lower."]}, "run_times": ["search for the step's paths with the learned potential PET-MAD and D3(BJ) (189 atoms): 7,743 s on 16 vCPUs (AMD EPYC).", "first guesses at the step's saddles with the learned potential PET-MAD and D3(BJ) (189 atoms): 806 s on 16 vCPUs (AMD EPYC).", "searches for saddles and their ends with a learned potential, and not DFT, 3 runs (189 atoms): 31 to 507 s each on one shared H100.", "turning groups about their bonds, with no energies: 4 s on 4 vCPUs (Intel Xeon).", "relaxations with a learned potential, and not DFT, 2 runs (183 to 189 atoms): 32 to 71 s each on one shared H100.", "checks of the proposed structures with the learned potential PET-MAD and D3(BJ), 2 runs (189 atoms): 113 to 603 s each on 8 vCPUs (AMD EPYC, Intel Xeon).", "r²SCAN+rVV10 relaxation in our DFT code, with the learned potential PET-MAD choosing the steps, 11 runs (168 to 189 atoms): 45 to 302 s each on 16 vCPUs (AMD EPYC, Intel Xeon).", "r²SCAN+rVV10 single point in our DFT code, with a search for lower electronic states, 14 runs (168 to 189 atoms): 86 to 312 s each on 16 vCPUs (AMD EPYC, Intel Xeon).", "r²SCAN+rVV10 relaxation of a molecule in our DFT code, with the learned potential PET-MAD choosing the steps (21 atoms): 25 s on 16 vCPUs (AMD EPYC).", "r²SCAN+rVV10 single point of a molecule in our DFT code, with a search for lower electronic states (21 atoms): 61 s on 16 vCPUs (Intel Xeon).", "r²SCAN+rVV10 search for saddles and their ends in our DFT code, with the learned potential PET-MAD choosing the steps (189 atoms): 3,020 s on 16 vCPUs (AMD EPYC).", "search for the lowest product with the learned potential PET-MAD and D3(BJ) (189 atoms): 1,484 s on 16 vCPUs (AMD EPYC).", "relaxations with the learned potential PET-MAD and D3(BJ) (183 atoms): 392 s on 16 vCPUs (Intel Xeon).", "r²SCAN+rVV10 relaxation of a molecule in our DFT code, with the learned potential PET-MAD choosing the steps, 2 runs (6 atoms): 16 to 27 s each on 8 vCPUs (AMD EPYC).", "r²SCAN+rVV10 single point of a molecule in our DFT code, with a search for lower electronic states, 2 runs (6 atoms): 19 to 22 s each on 8 vCPUs (AMD EPYC).", "rev-vdW-DF2 single point in our DFT code, with a search for lower electronic states, 2 runs (168 to 183 atoms): 69 to 192 s each on 16 vCPUs (AMD EPYC, Intel Xeon).", "RPBE single point in our DFT code, with a search for lower electronic states, 2 runs (168 to 183 atoms): 55 to 118 s each on 16 vCPUs (AMD EPYC, Intel Xeon).", "HSE06-D3(BJ) single point in our DFT code, with a search for lower electronic states (183 atoms): 425 s on 16 vCPUs (AMD EPYC).", "ωB97M-V single point in our DFT code, with a search for lower electronic states (183 atoms): 4,133 s on 16 vCPUs (Intel Xeon).", "rev-vdW-DF2 single point of a molecule in our DFT code, with a search for lower electronic states (21 atoms): 173 s on 16 vCPUs (Intel Xeon).", "RPBE single point of a molecule in our DFT code, with a search for lower electronic states (21 atoms): 27 s on 16 vCPUs (Intel Xeon).", "HSE06-D3(BJ) single point of a molecule in our DFT code, with a search for lower electronic states (21 atoms): 75 s on 16 vCPUs (Intel Xeon).", "ωB97M-V single point of a molecule in our DFT code, with a search for lower electronic states (21 atoms): 92 s on 16 vCPUs (AMD EPYC).", "rev-vdW-DF2 single point of a molecule in our DFT code, with a search for lower electronic states (6 atoms): 23 s on 8 vCPUs (Intel Xeon).", "RPBE single point of a molecule in our DFT code, with a search for lower electronic states (6 atoms): 14 s on 8 vCPUs (Intel Xeon).", "HSE06-D3(BJ) single point of a molecule in our DFT code, with a search for lower electronic states (6 atoms): 24 s on 8 vCPUs (Intel Xeon).", "ωB97M-V single point of a molecule in our DFT code, with a search for lower electronic states (6 atoms): 50 s on 8 vCPUs (AMD EPYC).", "HSE06-D3(BJ) single point in our DFT code, with a search for lower electronic states (168 atoms): 19 s on one H200.", "ωB97M-V single point in our DFT code, with a search for lower electronic states (168 atoms): 32 s on one H200.", "rev-vdW-DF2 single points on 4 structures in our DFT code, with a search for lower electronic states (189 atoms): 520 s on 16 vCPUs (Intel Xeon).", "RPBE single points on 4 structures in our DFT code, with a search for lower electronic states (189 atoms): 552 s on 16 vCPUs (Intel Xeon).", "HSE06-D3(BJ) single points on 4 structures in our DFT code, with a search for lower electronic states (189 atoms): 2,743 s on 16 vCPUs (Intel Xeon).", "ωB97M-V single points on 4 structures in our DFT code, with a search for lower electronic states (189 atoms): 8,184 s on 16 vCPUs (Intel Xeon).", "r²SCAN+rVV10 force constants by finite differences in our DFT code, 6 runs (21 to 189 atoms): 515 to 2,617 s each on 16 vCPUs (AMD EPYC, Intel Xeon).", "r²SCAN+rVV10 force constants by finite differences in our DFT code (6 atoms): 142 s on 8 vCPUs (Intel Xeon)."]}